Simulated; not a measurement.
{"formula": "La2Pd3CuAs4", "space_group": "P-4m2", "property": "orbital make-up of the electronic states", "method": {"name": "r²SCAN, with Löwdin's projections of the states", "program": "our DFT code", "known_error": "In our tests on 61 crystals, our DFT code and VASP agreed within 0.05 eV on a centre and 1 point on a share nine times in ten, but another choice of orbitals often changes a share by 10 to 60% of itself, and typically moves a centre by 0.1 eV, or by 0.3 for an early metal's d and 0.7 for a metal's p."}, "notes": ["Our DFT code projects the states on free atoms' orbitals, made orthogonal by Löwdin's method, and our own script averages over energy, so counts and shares are approximate.", "A shell's centre is the mean energy of the middle 80% of its filled states, over all its element's atoms, and its marks are the means around their 10% and 90% points. Its count includes its share of the bonds, so a formally empty shell has one too.", "Energies are from the Fermi level, and states are counted down to −12 eV, or −17 for La 5d, As 4s and As 4p. A shell may have gaps between its marks, so its centre is a mean and needn't be a level. Weight in a distant band can pull a mark far out, and the centre too.", "Densities of states are of both spins, and are converged to about 5%, except beside narrow peaks and in dips. Those at the Fermi level are averaged over about 0.1 eV, so beside a steep edge they take in its tail.", "The rest of the states lies in shells that aren't named, such as most elements' outer s, or in no orbital, as between the atoms. Most metals' empty p shells aren't projected on, so their neighbours' counts and shares take in part of that weight.", "The d shell of La is wide enough to take in part of the neighbours' states, so its weight in the filled states and at the Fermi level can be too high.", "The f shell of La is empty in the free atom, so its count is mixed in from other states, and its weight in the filled states and at the Fermi level depends much on the projection."], "structure": {"cell": {"a": 4.445, "c": 9.855}, "sites": [["La", "2g", 0, 0.5, 0.2496], ["Pd", "1a", 0, 0, 0], ["Pd", "2g", 0, 0.5, 0.6183], ["Cu", "1b", 0.5, 0.5, 0], ["As", "1c", 0.5, 0.5, 0.5], ["As", "1d", 0, 0, 0.5], ["As", "2g", 0, 0.5, 0.8713]], "relaxed_in": "r²SCAN", "starting_structure": "a calculated one from the Alexandria database"}, "values": {"filled_shells": {"La 5d": {"electrons_per_atom": 2.1, "centre_eV": -2.96, "lower_mark_eV": null, "upper_mark_eV": -0.6}, "La 4f": {"electrons_per_atom": 0.2, "centre_eV": -1.92, "lower_mark_eV": -5.1, "upper_mark_eV": -0.3}, "Pd 4d": {"electrons_per_atom": 9.2, "centre_eV": -3.8, "lower_mark_eV": -5.6, "upper_mark_eV": -1.8}, "Cu 3d": {"electrons_per_atom": 9.7, "centre_eV": -3.17, "lower_mark_eV": -4.2, "upper_mark_eV": -2.1}, "As 4s": {"electrons_per_atom": 1.6, "centre_eV": -11.55, "lower_mark_eV": -12.7, "upper_mark_eV": -5.4}, "As 4p": {"electrons_per_atom": 3.6, "centre_eV": -3.86, "lower_mark_eV": -6.2, "upper_mark_eV": -0.9}}, "states_at_the_fermi_level_per_eV_per_atom": 0.31, "mean_states_per_eV_per_atom_in_ranges_from_the_fermi_level": {"−1.5 to 0 eV": 0.47, "−0.3 to 0 eV": 0.3, "0 to 0.3 eV": 0.37, "0 to 1.5 eV": 0.37}, "shares_at_the_fermi_level_percent": {"As 4p": 38, "Pd 4d": 23, "La 5d": 20, "La 4f": 6, "As 4s": 4, "Cu 3d": 4, "the rest": 6}, "states_at_the_fermi_level_per_eV_per_atom_of_its_element": {"La 5d": 0.3, "La 4f": 0.094, "Pd 4d": 0.24, "Cu 3d": 0.11, "As 4s": 0.027, "As 4p": 0.29}}, "ground_state": {"method": "r²SCAN", "program": "our DFT code", "energy_above_hull_meV_per_atom": 20, "magnetic_order": "none"}, "notes_on_the_results": {"notes": ["Part of La 5d lies far down, among the s bands, which pull its lower mark down to −8.9 eV, so that isn't given as a value.", "Within 1.5 eV of the Fermi level the density of states, per eV and atom and averaged over about 0.1 eV, is highest (0.74) at the upper end of that range. Within 1.5 eV of the Fermi level it is lowest (0.24) at +0.70 eV."]}, "run_times": {"this_property": ["Our DFT code, r²SCAN single point with density of states (10 atoms, 256 k-points, 1,575-point k-mesh for the density of states): 36 s on 16 vCPUs (AMD EPYC)."]}}